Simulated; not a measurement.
{"formula": "Ca2LaRuO6", "space_group": "P-1", "property": "Mössbauer parameters", "of": {"nucleus": "99Ru"}, "method": {"name": "r²SCAN", "program": "dft", "known_error": "In our tests its isomer shifts missed 11 measured ones by 0.06 mm/s on average, of a range of 1.9."}, "notes": ["The parameters are for atoms at rest. Velocities are for the γ ray of 89.4 keV. The coupling is eQVzz, for the excited level's tabulated quadrupole moment Q of +231 mb (Stone, IAEA, INDC(NDS)-0833, 2021). A site's number counts its element's sites in the structure's order.", "The hyperfine field rests on the calculated magnetic order, leaves out its orbital and dipolar parts, which can be as large, and isn't given as a value. In our tests on two oxides, with parallel spins, it was 0.9 and 2.9 times the measured one.", "The isomer shift is against Ru metal, from the density at the nucleus by a straight line that is fitted to the measured shifts of 11 sites. Four of those are complex ions, which we calculated in salts of our own choice. We haven't compared this nucleus's calculated couplings with measured ones.", "The gradients are those of the magnetic state, whose order, uneven filling of the orbitals or slight distortion can give a site a gradient or an asymmetry that the structure's symmetry forbids.", "The gradient at Ru depends on how its open d shell is filled, which spin–orbit coupling, left out here, can change. In our tests on four salts of Fe with nearly degenerate d orbitals, the splittings were mostly 1.6 to 3 times too large.", "Where the asymmetry is near 1, the signs and Vzz's axis say little.", "The remaining notes are on the crystal's structure and ground state.", "r²SCAN can choose the wrong magnetic order, or give one to a crystal that really has none."], "caution": "The crystal's structure or ground state is in some doubt; see the notes after the results.", "values": {"sites": {"Ru1": {"isomer_shift_mm_per_s": 0.06, "quadrupole_coupling_mm_per_s": -0.09, "Vzz_1e21_V_per_m2": -1.11, "asymmetry": 0.83, "Vzz_axis": "at 59° to its shortest bond (to O)", "contact_hyperfine_field_T": null}, "Ru2": {"isomer_shift_mm_per_s": 0.07, "quadrupole_coupling_mm_per_s": -0.26, "Vzz_1e21_V_per_m2": -3.36, "asymmetry": 0.74, "Vzz_axis": "towards a neighbouring O", "contact_hyperfine_field_T": null}}, "mean_isomer_shift_mm_per_s": 0.07}, "structure": {"cell": {"a": 5.601, "b": 5.851, "c": 8.095, "alpha": 89.43, "beta": 89.76, "gamma": 89.95}, "sites": [["Ca", "1a", 0, 0, 0], ["Ca", "1h", 0.5, 0.5, 0.5], ["Ca", "2i", 0.0166, 0.553, 0.2445], ["La", "2i", 0.4868, 0.0577, 0.2521], ["Ru", "1b", 0, 0, 0.5], ["Ru", "1e", 0.5, 0.5, 0], ["O", "2i", 0.0992, 0.0545, 0.7285], ["O", "2i", 0.176, 0.2754, 0.43], ["O", "2i", 0.2221, 0.3158, 0.058], ["O", "2i", 0.2912, 0.8243, 0.4598], ["O", "2i", 0.3269, 0.7815, 0.0579], ["O", "2i", 0.3863, 0.5389, 0.772]], "relaxed_in": "r²SCAN", "starting_structure": "a calculated one from the Alexandria database"}, "ground_state": {"method": "r²SCAN", "program": "dft", "energy_above_hull_meV_per_atom": 0, "magnetic_order": "antiferromagnetic"}, "notes_on_the_results": {"notes": ["At Ru1 the calculation gives a contact hyperfine field of size 49.9 T.", "At Ru2 the calculation gives a contact hyperfine field of size 49.8 T.", "By Löwdin's projections, Ru1's d orbitals hold 5.94 electrons, and dxy + dx²−y² − (dxz + dyz)/2 − dz² is −0.01, with z along the axis of Vzz; Ru2's d orbitals hold 5.94 electrons, and dxy + dx²−y² − (dxz + dyz)/2 − dz² is −0.02, with z along the axis of Vzz. These counts move charge from anions to cations, so they compare only between sites with like neighbours, and to about 0.03 electron. A positive imbalance makes Vzz more positive, but uneven p orbitals, which aren't counted, often outweigh it.", "The remaining notes are on the crystal's structure and ground state.", "Without a U, the gap in r²SCAN of a compound with moments on an open d shell can be several times too narrow.", "The ground state leaves out spin–orbit coupling, which is strong on Ru, and can change or remove the moments, and with them the order and any gap."]}, "run_times": {"this_property": ["r²SCAN single point with electric field gradients (40 atoms, 90 k-points, spin-polarised): 73 s on 16 vCPUs (AMD EPYC).", "r²SCAN single point (40 atoms, 90 k-points, spin-polarised): 78 s on 16 vCPUs (AMD EPYC).", "Together these used 40 vCPU-minutes."]}}